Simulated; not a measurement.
{"formula": "FrLuPo2", "space_group": "R-3m", "property": "orbital make-up of the electronic states", "method": {"name": "r²SCAN+rVV10, with Löwdin's projections of the states", "program": "our DFT code", "known_error": "In our tests on 61 crystals, our DFT code and VASP agreed within 0.05 eV on a centre and 1 point on a share nine times in ten, but another choice of orbitals often changes a share by 10 to 60% of itself, and typically moves a centre by 0.1 eV, or by 0.3 for an early metal's d and 0.7 for a metal's p."}, "notes": ["Our DFT code projects the states on free atoms' orbitals, made orthogonal by Löwdin's method, and our own script averages over energy, so counts and shares are approximate.", "A shell's centre is the mean energy of the middle 80% of its filled states, over all its element's atoms, and its marks are the means around their 10% and 90% points. Its count includes its share of the bonds, so a formally empty shell has one too.", "Energies are from the valence-band top, and states are counted down to −12 eV, or −17 for Lu 5d and Po 6p. A shell may have gaps between its marks, so its centre is a mean and needn't be a level. Weight in a distant band can pull a mark far out, and the centre too.", "The shares of the highest filled and the lowest empty state are means over any states that are degenerate with them. Those within 0.3 eV can differ, since a flatter band nearby can outweigh that state.", "The rest of the states lies in shells that aren't named, such as most elements' outer s, or in no orbital, as between the atoms. At the lowest empty state it is so large that the named shells are a poor description. Most metals' empty p shells aren't projected on, so their neighbours' counts and shares take in part of that weight.", "The d shell of Lu is wide enough to take in part of the neighbours' states, so its weight in the filled states can be too high.", "r²SCAN puts Lu's filled 4f levels too high, so their centre is too shallow.", "These states are calculated without spin–orbit coupling, which would split Lu 4f and Po 6p, and could mix or swap the make-up of the band edges.", "The remaining notes are on the crystal's structure and ground state.", "Nearly all the compounds of Fr and Po from which the hull is built are copies of like elements' compounds, so a missing competing phase is likelier than usual.", "The ground state's two gaps alone don't show whether spin–orbit coupling has inverted the bands.", "Without spin–orbit coupling, the gap in r²SCAN+rVV10 of a compound of Pb, Bi or Po can be far wider than the real one, as it is in PbTe and Bi₂Te₃.", "With spin–orbit coupling a gap in r²SCAN+rVV10 is usually too narrow, unless the bands are inverted, so it needn't be nearer the real one than the gap without."], "structure": {"cell": {"a": 4.536, "c": 27.567}, "sites": [["Fr", "3a", 0, 0, 0], ["Lu", "3b", 0, 0, 0.5], ["Po", "6c", 0, 0, 0.2289]], "relaxed_in": "r²SCAN+rVV10", "starting_structure": "a guess, made by putting other elements into another crystal's structure, with its cell estimated from like compounds, by learned potentials and a fit to DFT's volumes"}, "values": {"filled_shells": {"Lu 5d": {"electrons_per_atom": 1.8, "centre_eV": -2.62, "lower_mark_eV": -10.5, "upper_mark_eV": -1.2}, "Lu 4f": {"electrons_per_atom": 14.0, "centre_eV": -5.34, "lower_mark_eV": -5.4, "upper_mark_eV": -5.3}, "Po 6p": {"electrons_per_atom": 4.8, "centre_eV": -1.88, "lower_mark_eV": -3.3, "upper_mark_eV": -0.8}}, "shares_within_0.3_eV_of_the_valence_band_top_percent": {"Po 6p": 93, "Lu 5d": 4, "the rest": 2}, "shares_within_0.3_eV_of_the_conduction_band_bottom_percent": {"Lu 5d": 60, "Po 6p": 4, "the rest": 36}, "shares_of_the_highest_filled_state_percent": {"Po 6p": 98, "the rest": 2}, "shares_of_the_lowest_empty_state_percent": {"Lu 5d": 3, "Po 6p": 1, "the rest": 96}}, "ground_state": {"method": "r²SCAN+rVV10", "program": "our DFT code", "energy_above_hull_meV_per_atom": 0, "magnetic_order": "none"}, "run_times": {"this_property": ["Our DFT code, r²SCAN+rVV10 single point with density of states (4 atoms, 7×7×7 k-mesh, 14×14×14 k-mesh for the density of states): 31 s on 16 vCPUs (Intel Xeon)."]}}